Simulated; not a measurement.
{"formula": "AgRhSe2", "space_group": "R-3m", "property": "relaxed structure and formation energy", "method": {"name": "r²SCAN", "program": "dft", "known_error": "On compounds other than oxides and halides in our tests, it missed measured formation enthalpies by 0.06 eV per atom and volumes by 1.6% on average. Its competing phases and elements may have used any of our builds. Put on one zero, their energies agreed within 0.13 meV per atom in nine of ten, but about one magnetic run in fifty ended in another state."}, "notes": ["A learned potential took the relaxation's first steps, and DFT finished it. No distortion of lower symmetry was looked for, except any that an order of spins or orbitals brings, so the crystal may be unstable against one.", "The hull is built from a list of measured and predicted phases of these elements, in the same method. Most of those were relaxed by a learned potential and then loosely by DFT, which in a few left the potential's cell as it was.", "In our tests the cohesive energies of 22 transition metals missed by 0.4 eV per atom on average, and a compound carries its elements' errors in proportion.", "The formation energy is relative to fcc Ag, fcc Rh and trigonal Se.", "Our list of phases has no other structure of this formula, so none was compared.", "r²SCAN puts Cu's and Ag's filled d levels too high, so such a compound's gap is typically 0.6 to 1.1 eV too narrow, and can close."], "caution": "Some of these results are doubtful; see the notes after them.", "structure": {"cell": {"a": 3.705, "c": 22.538}, "sites": [["Ag", "3a", 0, 0, 0], ["Rh", "3b", 0, 0, 0.5], ["Se", "6c", 0, 0, 0.1105]], "relaxed_in": "r²SCAN", "before_relaxation": {"source": "a calculated one from the Alexandria database", "space_group": "R-3m", "cell": {"a": 3.752, "c": 22.623}, "sites": [["Ag", "3a", 0, 0, 0], ["Rh", "3b", 0, 0, 0.5], ["Se", "6c", 0, 0, 0.1113]]}}, "values": {"formation_energy_eV_per_atom": -0.357, "energy_above_hull_meV_per_atom": 30, "cohesive_energy_eV_per_atom": 3.7, "band_gap_eV": 0.42, "gap_is_direct": false, "least_direct_gap_eV": 0.97, "density_g_per_cm3": 6.86, "volume_Å3_per_atom": 22.33, "magnetic_order": "none", "dimensions_of_bonding": 3, "is_polar": false, "nearest_neighbours_Å": {"Ag–Se": 2.49, "Rh–Se": 2.49}, "neighbours": {"Ag": "2 Se at 2.49 Å (180° apart)", "Rh": "6 Se at 2.49 Å [RhSe₆ octahedron, angles 84 to 96°]", "Se": "3 Rh at 2.49 Å and 1 Ag at 2.49 Å"}, "shortest_distances_of_other_pairs_Å": {"Ag–Ag": 3.7, "Rh–Rh": 3.7}, "lowest_mixture_of_other_formulas": [{"formula": "RhSe2", "space_group": "Pnma", "share_of_atoms": 0.75, "formation_energy_eV_per_atom": -0.517, "structure_is_from": "the Materials Project"}, {"formula": "Ag", "share_of_atoms": 0.25}], "energy_above_that_mixture_meV_per_atom": 30}, "notes_on_the_results": {"notes": ["With a gap as narrow as this crystal's, r²SCAN can put the wrong valley lowest, as it does in Ge.", "Through its 6 Se, Rh shares edges with 6 Rh. That count leaves out Ag.", "No moments survive from a start with parallel spins.", "The band gap is indirect, from a point near k = (0.13, 0, 1.17) to a point near k = (0, 0.31, 0.88). The least direct gap lies at a point near k = (0.02, 0.27, 0.89). Here k is in the reciprocal axes of the conventional cell."]}, "run_times": {"relaxation_and_ground_state": ["The learned potential PET-MAD, first guess at the structure, which DFT may not use (4 atoms): 13 s on 4 vCPUs (AMD EPYC).", "r²SCAN single point, 2 runs (4 atoms): 7 s (100 k-points, spin-polarised) and 8 s (400 k-points) on 4 vCPUs (AMD EPYC).", "r²SCAN relaxation (4 atoms, 256 k-points, 5 steps): 12 s on 4 vCPUs (AMD EPYC).", "r²SCAN single point with band energies, 3 runs (4 atoms, 338 k-points): from 8 s (bands at 26 k-points) to 14 s (bands at 158 k-points) on 4 vCPUs (AMD EPYC), summing to 32 s.", "Together these used 4.8 vCPU-minutes."]}}